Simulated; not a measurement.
{"formula": "GeAs4Se8", "space_group": "F-43m", "property": "electronic permittivity and Born charges", "method": {"name": "HSE06 perturbation theory, with the ions held, on the structure from r²SCAN+rVV10", "program": "dft", "known_error": "In our tests of HSE06 on 19 crystals without moments, the electronic permittivity was typically 2% from the measured one, and at worst 35% too low."}, "notes": ["The indices and the reflectance, at normal incidence, hold well below the gap and above the vibrations, and the polarisability is by Clausius and Mossotti's relation.", "Tensors have x along a and y in the plane of a and b, and a Born tensor is that of the atom at its site's listed position, with a row for each direction of the field. An element's sites are numbered in the structure's order.", "The structure's stability wasn't tested in HSE06."], "caution": "Some of these results are doubtful; see the notes after them.", "structure": {"cell": {"a": 10.975}, "sites": [["Ge", "4a", 0, 0, 0], ["As", "16e", 0.3858, 0.3858, 0.3858], ["Se", "16e", 0.1243, 0.1243, 0.1243], ["Se", "16e", 0.6191, 0.6191, 0.6191]], "relaxed_in": "r²SCAN+rVV10", "starting_structure": "a calculated one from the Open Quantum Materials Database"}, "values": {"electronic_permittivity": 12.9, "refractive_index": 3.59, "principal_refractive_indices": [3.59, 3.59, 3.59], "birefringence": 0.0, "reflectance_below_the_gap": 0.318, "electronic_polarisability_Å3_per_formula_unit": 63.0, "electronic_permittivity_tensor": [[12.9, 0, 0], [0, 12.9, 0], [0, 0, 12.9]], "born_charges_e": [{"site": "Ge", "mean": 2.27}, {"site": "As", "mean": 4.33, "tensor": [[4.33, 1.29, 1.29], [1.29, 4.33, 1.29], [1.29, 1.29, 4.33]]}, {"site": "Se1", "mean": -2.87, "tensor": [[-2.87, -0.42, -0.42], [-0.42, -2.87, -0.42], [-0.42, -0.42, -2.87]]}, {"site": "Se2", "mean": -2.02, "tensor": [[-2.02, 0.53, 0.53], [0.53, -2.02, 0.53], [0.53, 0.53, -2.02]]}]}, "ground_state": {"method": "r²SCAN+rVV10", "program": "dft", "energy_above_hull_meV_per_atom": 47, "magnetic_order": "none"}, "notes_on_the_results": {"notes": ["The DFT code puts the error of ε∞ from its k-points at 0.3, or 2.3% of its mean, which is within the 5% that we allow.", "Where the gap without exact exchange is narrow or closed, as it is here, HSE06's electronic permittivity can be far off.", "The remaining notes are on the crystal's structure and ground state.", "At its size, the gap in r²SCAN+rVV10 is typically 20 to 40% too narrow, by our tests, and can be under half the real one."]}, "run_times": {"this_property": ["HSE06 single point (13 atoms, 3×3×3 k-mesh): 30 s on 16 vCPUs (AMD EPYC).", "HSE06 DFPT permittivity and Born charges with their ground state (13 atoms, 3×3×3 k-mesh, 6×6×6 k-mesh for the field's response in a reduced basis, 2×2×2 k-mesh for the exact exchange in that response): 8.1 min on 32 vCPUs (AMD EPYC).", "Together these used 4.4 vCPU-hours."]}}